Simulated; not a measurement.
{"formula": "C14H18MgO", "space_group": "C2/c", "property": "band gap", "method": {"name": "HSE06, without phonons or spin–orbit coupling, but for the values that name the coupling", "program": "dft", "known_error": "In our tests on crystals of molecules or rare-gas atoms, HSE06's gap was 2 to 4.6 eV narrower than our G₀W₀'s and 3.8 narrower than one measured band gap, though 0.3 above one edge of absorption."}, "notes": ["HSE06's band edges were sought on its k-mesh, at points where the ground state's bands lie at or near their edges, and where its own levels pointed to a narrower gap. So a place that symmetry doesn't fix is usually taken from those bands, and is only rough.", "Coordinates of k are in the reciprocal axes of the conventional cell."], "structure": {"cell": {"a": 12.16, "b": 9.532, "c": 11.138, "beta": 118.15}, "sites": [["Mg", "4e", 0, 0.1407, 0.25], ["H", "8f", 0.0233, 0.4048, 0.4418], ["H", "8f", 0.0412, 0.3263, 0.6563], ["H", "8f", 0.0672, 0.0766, 0.5887], ["H", "8f", 0.1117, 0.3913, 0.8931], ["H", "8f", 0.1286, 0.4421, 0.1948], ["H", "8f", 0.1307, 0.1476, 0.8462], ["H", "8f", 0.1498, 0.1861, 0.0902], ["H", "8f", 0.2488, 0.0717, 0.507], ["H", "8f", 0.26, 0.2778, 0.3476], ["C", "8f", 0.0123, 0.4064, 0.8239], ["C", "8f", 0.0284, 0.4472, 0.1609], ["C", "8f", 0.1178, 0.0117, 0.6777], ["C", "8f", 0.1513, 0.0491, 0.8132], ["C", "8f", 0.1593, 0.1277, 0.1779], ["C", "8f", 0.2124, 0.0673, 0.3978], ["C", "8f", 0.2189, 0.1754, 0.3144], ["O", "4e", 0, 0.3592, 0.25]], "relaxed_in": "r²SCAN+rVV10", "starting_structure": "a measured one from the Crystallography Open Database"}, "values": {"band_gap_eV": 5.01, "gap_type": "indirect", "valence_top_at": "zone-boundary point k = (1, 0, 0)", "conduction_bottom_at": "near k = (0, 0.25, 0)", "least_direct_gap_eV": 5.08, "least_direct_gap_at": "near k = (0, 0.25, 0)", "band_gap_with_spin_orbit_eV": 5.01}, "ground_state": {"method": "r²SCAN+rVV10", "program": "dft", "energy_above_hull_meV_per_atom": 232, "band_gap_eV": 4.29, "magnetic_order": "none"}, "notes_on_the_results": {"notes": ["Spin–orbit coupling doesn't change the gap in r²SCAN on this structure, and so is taken not to change HSE06's.", "The remaining notes are on the crystal's structure and ground state.", "Its volume ends 10% smaller than in the measured structure from which it began. The calculation leaves out thermal and zero-point expansion."]}, "run_times": {"this_property": ["HSE06 single point with band energies (68 atoms, 12 k-points, bands at 4 k-points): 20 s on 16 vCPUs (AMD EPYC).", "r²SCAN single point, 2 runs (68 atoms): 7 s (18 k-points) and 9 s (75 k-points) on 16 vCPUs (AMD EPYC).", "r²SCAN single point with band energies, 3 runs (68 atoms, 18 k-points): from 7 s (bands at 15 k-points) to 14 s (bands at 21 k-points) on 16 vCPUs, summing to 33 s.", "r²SCAN+SOC single point with band energies (68 atoms, 18 k-points, with a search for the band edges over many further k-points): 24 s on 16 vCPUs (Intel Xeon).", "Together these used 25 vCPU-minutes.", "Of these, the runs added for a study of the band edges with spin–orbit coupling (methods run: r²SCAN, r²SCAN+SOC) used 19 vCPU-minutes.", "A calculation may also rest on runs that weren't added for it."]}}